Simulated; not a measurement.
{"formula": "AuSb2Se", "space_group": "Pmmm", "property": "electric field gradients and quadrupole couplings", "method": {"name": "r²SCAN", "program": "dft", "known_error": "These runs use's own PAW data, which differ from the ground state's."}, "notes": ["The gradients are for atoms at rest. Vzz is the tensor's principal value of largest size. A coupling is the size of eQVzz/h, for the isotope's tabulated quadrupole moment Q (Stone, IAEA, INDC(NDS)-0833, 2021). A site's number counts its element's sites in the structure's order.", "Spin–orbit coupling is left out, which can move the gradients at and beside Au and Sb. In our tests it moved some heavy elements' by next to nothing, and Bi's in Bi₂Se₃ by over half."], "values": {"sites": {"Au": {"Vzz_1e21_V_per_m2": 11.1, "asymmetry": 0.23, "Vzz_axis": "along a", "isotope": "197Au", "quadrupole_coupling_size_MHz": 147, "highest_NQR_line_MHz": 74.1}, "Sb1": {"Vzz_1e21_V_per_m2": -31.7, "asymmetry": 0.39, "isotope": "121Sb", "quadrupole_coupling_size_MHz": 417, "highest_NQR_line_MHz": 121}, "Sb2": {"Vzz_1e21_V_per_m2": 25.8, "asymmetry": 0.7, "isotope": "121Sb", "quadrupole_coupling_size_MHz": 339, "highest_NQR_line_MHz": 94.2}, "Se": {"Vzz_1e21_V_per_m2": -8.7, "asymmetry": 0.65}}}, "structure": {"cell": {"a": 3.67, "b": 4.546, "c": 5.714}, "sites": [["Au", "1a", 0, 0, 0], ["Sb", "1c", 0, 0, 0.5], ["Sb", "1f", 0.5, 0.5, 0], ["Se", "1h", 0.5, 0.5, 0.5]], "relaxed_in": "r²SCAN", "starting_structure": "a calculated one from the Alexandria database"}, "ground_state": {"method": "r²SCAN", "program": "dft", "energy_above_hull_meV_per_atom": 107, "magnetic_order": "none"}, "notes_on_the_results": {"notes": ["By Löwdin's projections in the DFT code, Au's d orbitals hold 9.64 electrons, and dxy + dx²−y² − (dxz + dyz)/2 − dz² is −0.05, with z along the axis of Vzz. These counts move charge from anions to cations, so they compare only between sites with like neighbours, and to about 0.03 electron. A positive imbalance makes Vzz more positive, but uneven p orbitals, which aren't counted, often outweigh it.", "The gradient at Au is less sure than the known error says. Those of linear gold(I) were 11 to 38% too small, and those of square-planar gold(III) up to 1.9 mm/s off, most of all where the measured one is near zero.", "At Sb1, Sb2 and Se, a coarser mesh of k-points may change the gradient by up to a quarter, or by 0.04 × 10²¹ V/m² where it is small."]}, "run_times": {"this_property": ["r²SCAN single point with electric field gradients (4 atoms, 10,472 k-points): 3.3 min on 4 vCPUs (Intel Xeon).", "r²SCAN single point with electric field gradients on a coarser k-mesh as a check (4 atoms, 4,160 k-points): 72 s on 4 vCPUs (Intel Xeon).", "r²SCAN single point (4 atoms, 2,268 k-points): 36 s on 4 vCPUs (Intel Xeon).", "Together these used 20 vCPU-minutes."]}}